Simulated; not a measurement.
{"formula": "Ba3EuI8", "space_group": "I4/mmm", "property": "effective masses", "method": {"name": "r²SCAN+rVV10 without spin–orbit coupling or phonons, as the bare bands' conductivity masses, averaged over each edge's carriers at 300 K", "program": "The DFT code and BoltzTraP2 26.3.1", "known_error": "We have no test on magnets or on bands as narrow as its holes', whose masses depend strongly on the functional, and whose real carriers often hop as small polarons."}, "notes": ["A carrier's mass is the harmonic mean over directions.", "The distance to the next band is the least at one k-point, among the states within 0.1 eV of the edge.", "A density-of-states mass is that of one band with both spins which would hold as many carriers.", "Spin–orbit coupling on its heavy atoms can change the masses markedly.", "The moments are held in their order, which a real crystal may have lost at 300 K. Another order, even of nearly the same energy, can halve or double a heavy mass.", "Values are capped at 50 mₑ. A heavier mass is only rough, and the interpolation's noise can make it far too light.", "r²SCAN+rVV10 puts europium's filled 4f states too high, so the holes here may be theirs where a real crystal's aren't.", "Coordinates of k are in the reciprocal axes of the conventional cell.", "The remaining notes are on the crystal's structure and ground state.", "r²SCAN can make the volume of a compound of divalent Eu 5% too small.", "r²SCAN puts europium's filled 4f states too high, so the real gap may be much wider than r²SCAN's.", "With spin–orbit coupling a gap in r²SCAN+rVV10 is usually too narrow, so it needn't be nearer the real one than the gap without.", "r²SCAN+rVV10 can choose the wrong magnetic order, or give one to a crystal that really has none."], "caution": "Some of these results are doubtful; see the notes after them.", "structure": {"cell": {"a": 8.161, "c": 16.313}, "sites": [["Ba", "2a", 0, 0, 0], ["Ba", "4d", 0, 0.5, 0.25], ["Eu", "2b", 0, 0, 0.5], ["I", "16m", 0.2449, 0.2449, 0.3774]], "relaxed_in": "r²SCAN+rVV10", "starting_structure": "a calculated one from the Alexandria database"}, "values": {"electron_mass_mₑ": 0.55, "electron_masses_by_direction_mₑ": {"in the ab plane": 0.54, "along c": 0.57}, "electron_density_of_states_mass_mₑ": 0.34, "effective_density_of_conduction_states_at_300_K_per_cm3": 4.9e+18, "conduction_bottom_at": "zone-boundary point k = (0, 0, 1)", "distance_to_the_next_conduction_band_of_its_spin_eV": 0.35, "distance_to_the_conduction_bottom_of_the_other_spin_eV": 0.15, "hole_mass_mₑ": "over 50", "hole_masses_by_direction_mₑ": {"in the ab plane": "over 50", "along c": "over 50"}, "hole_density_of_states_mass_mₑ": 13, "effective_density_of_valence_states_at_300_K_per_cm3": 1.2e+21, "valence_top_at": "Γ", "distance_to_the_next_valence_band_of_its_spin_eV": 0.03, "distance_to_the_valence_top_of_the_other_spin_eV": 2.01}, "ground_state": {"method": "r²SCAN+rVV10", "program": "dft", "energy_above_hull_meV_per_atom": 48, "magnetic_order": "ferromagnetic", "kind_of_order_is_decided_in_this_method": false}, "notes_on_the_results": {"notes": ["Holes, whose edge lies at Γ: 96 mₑ in the ab plane and 720 along c, with a harmonic mean of 140. Their density-of-states mass, that of one band with both spins which would hold as many carriers as all their valleys do, is 13.1 mₑ. At the edge's own wavevector, the next band of its spin lies 0.07 eV lower. Among the states within 0.1 eV of the edge, that vertical distance falls to about 0.03 eV. The other spin's edge lies about 2.01 eV lower.", "The gap of these bands, 1.42 eV, is well under HSE06's, 3.46, so their edges may be other states than the real ones, or have other shapes.", "The remaining notes are on the crystal's structure and ground state.", "The magnetic order is undecided, since the lowest states are too close to rank with confidence. The spins lie 8.2 Å or more apart and hardly couple, so they would be paramagnetic at all but the lowest temperatures.", "The gap depends on the order: in r²SCAN+rVV10 and on the same k-points, another state, with opposed spins and no net moment, has a gap that is 0.10 eV wider."]}, "run_times": {"this_property": ["r²SCAN+rVV10 single point with band energies, 5 runs (12 atoms, 128 k-points, spin-polarised): from 27 s (bands at 18 k-points) to 3.6 min (bands at 320 k-points) on 16 vCPUs (Intel Xeon), summing to 7.3 min.", "BoltzTraP2, band interpolation and Boltzmann transport (12 atoms, 10 bands, 103 irreducible k-points): 4 s on 4 vCPUs (AMD EPYC).", "Together these used 1.9 vCPU-hours."]}}